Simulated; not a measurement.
{"formula": "LaCo2Ge2", "space_group": "I4/mmm", "property": "magnetic moments under pressure", "method": {"name": "r²SCAN, from cells of slightly less and more volume with the shape and atoms relaxed, at 0 K", "program": "dft", "known_error": "In our tests of r²SCAN on three strongly magnetic metals, the net moment's fall with pressure was within 12% of the measured one in two of them, but three times too small in YFe₂, and in 29 crystals whose d ln m/d ln V was 1 or more, another meta-GGA found no magnetic order in half, and typically differed by a factor of two in the rest."}, "notes": ["The remaining notes are on the crystal's structure and ground state.", "r²SCAN can give a metal moments that are too large, or that the real one lacks, and can choose the wrong order."], "caution": "The crystal's structure or ground state is in some doubt; see the notes after the results.", "values": {"log_moment_slope_with_log_volume": 2.12, "hydrostatic_bulk_modulus_GPa": 104}, "structure": {"cell": {"a": 4.141, "c": 10.112}, "sites": [["La", "2a", 0, 0, 0], ["Co", "4d", 0, 0.5, 0.25], ["Ge", "4e", 0, 0, 0.3621]], "relaxed_in": "r²SCAN", "starting_structure": "a calculated one from the Materials Project"}, "ground_state": {"method": "r²SCAN", "program": "dft", "energy_above_hull_meV_per_atom": 0, "magnetic_order": "antiferromagnetic"}, "notes_on_the_results": {"notes": ["With 2% less and more volume (steps of 0.02 in ln V), and the shape and atoms relaxed, in the same magnetic order, the pressure changes by +2.18 and −1.97 GPa, which is a bulk modulus of 104 GPa. Each 1% of volume changes a by 0.29% and c by 0.41%.", "The integral of the spin density's size, which is 0.54 μB per atom, changes by −4.37% when squeezed and by +4.11% when stretched, so d ln m/d ln V is 2.12.", "The remaining notes are on the crystal's structure and ground state.", "In its magnetic order, a distortion strains the crystal by up to 1.2%, which is averaged out in the structure that is given."]}, "run_times": {"this_property": ["r²SCAN relaxation in a fixed cell, 8 runs (10 atoms, 560 k-points, spin-polarised): from 16 s (1 step) to 2.4 min (3 steps) on 16 vCPUs (AMD EPYC), summing to 4.9 min."]}}